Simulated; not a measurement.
{"formula": "AuSe6Br2", "space_group": "P-1", "property": "orbital make-up of the electronic states", "method": {"name": "r²SCAN+rVV10, with Löwdin's projections of the states", "program": "our DFT code", "known_error": "In our tests on 61 crystals, our DFT code and VASP agreed within 0.05 eV on a centre and 1 point on a share nine times in ten, but another choice of orbitals often changes a share by 10 to 60% of itself, and typically moves a centre by 0.1 eV, or by 0.3 for an early metal's d and 0.7 for a metal's p."}, "notes": ["Our DFT code projects the states on free atoms' orbitals, made orthogonal by Löwdin's method, and our own script averages over energy, so counts and shares are approximate.", "A shell's centre is the mean energy of the middle 80% of its filled states, over all its element's atoms, and its marks are the means around their 10% and 90% points. Its count includes its share of the bonds, so a formally empty shell has one too.", "Energies are from the valence-band top, and states are counted down to −12 eV, or −17 for Se 4p and Br 4p. A shell may have gaps between its marks, so its centre is a mean and needn't be a level. Weight in a distant band can pull a mark far out, and the centre too.", "The shares of the highest filled and the lowest empty state are means over any states that are degenerate with them. Those within 0.3 eV can differ, since a flatter band nearby can outweigh that state.", "The rest of the states lies in shells that aren't named, such as most elements' outer s, or in no orbital, as between the atoms. Most metals' empty p shells aren't projected on, so their neighbours' counts and shares take in part of that weight.", "These states are calculated without spin–orbit coupling, which would split Au 5d, Br 4p and Se 4p.", "The remaining notes are on the crystal's structure and ground state.", "A non-collinear magnetic order, of which none was calculated, may be lower.", "r²SCAN+rVV10 can choose the wrong magnetic order, or give one to a crystal that really has none."], "caution": "The crystal's structure or ground state is in some doubt; see the notes after the results.", "structure": {"cell": {"a": 4.299, "b": 7.752, "c": 8.038, "alpha": 66.51, "beta": 87.55, "gamma": 83.39}, "sites": [["Au", "1a", 0, 0, 0], ["Se", "2i", 0.0752, 0.516, 0.7634], ["Se", "2i", 0.1637, 0.7223, 0.2888], ["Se", "2i", 0.1562, 0.2231, 0.4809], ["Br", "2i", 0.429, 0.8392, 0.8493]], "relaxed_in": "r²SCAN+rVV10", "starting_structure": "a calculated one, made by putting other elements into a structure from the Materials Project or the Crystallography Open Database and relaxing it with the learned potential PET-OMat"}, "values": {"filled_shells": {"Au 5d": {"electrons_per_atom": 9.5, "centre_eV": -4.13, "lower_mark_eV": -5.8, "upper_mark_eV": -2.2}, "Se 4p": {"electrons_per_atom": 4.0, "centre_eV": -3.71, "lower_mark_eV": null, "upper_mark_eV": -1.0}, "Br 4p": {"electrons_per_atom": 5.4, "centre_eV": -2.65, "lower_mark_eV": -5.1, "upper_mark_eV": -1.3}}, "shares_within_0.3_eV_of_the_valence_band_top_percent": {"Se 4p": 40, "Br 4p": 32, "Au 5d": 22, "the rest": 5}, "shares_within_0.3_eV_of_the_conduction_band_bottom_percent": {"Se 4p": 39, "Br 4p": 30, "Au 5d": 25, "the rest": 5}, "shares_of_the_highest_filled_state_percent": {"Se 4p": 41, "Br 4p": 33, "Au 5d": 21, "the rest": 5}, "shares_of_the_lowest_empty_state_percent": {"Se 4p": 40, "Br 4p": 28, "Au 5d": 25, "the rest": 6}}, "ground_state": {"method": "r²SCAN+rVV10", "program": "our DFT code", "energy_above_hull_meV_per_atom": 27, "magnetic_order": "antiferromagnetic"}, "notes_on_the_results": {"notes": ["Part of Se 4p lies far down, among the s bands, which pull its lower mark down to −7.9 eV, so that isn't given as a value.", "The remaining notes are on the crystal's structure and ground state.", "In r²SCAN+rVV10, a gap as narrow as this crystal's is often half the real one, or less."]}, "run_times": {"this_property": ["Our DFT code, r²SCAN+rVV10 single point with density of states (18 atoms, 84 k-points, 364-point k-mesh for the density of states, spin-polarised): 4.0 min on 16 vCPUs (Intel Xeon)."]}}